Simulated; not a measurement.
{"formula": "TaRuIrGa", "space_group": "I-4m2", "property": "electric field gradients and quadrupole couplings", "method": {"name": "r²SCAN", "program": "dft", "known_error": "These runs use's own PAW data, which differ from the ground state's."}, "notes": ["The gradients are for atoms at rest. Vzz is the tensor's principal value of largest size. A coupling is the size of eQVzz/h, for the isotope's tabulated quadrupole moment Q (Stone, IAEA, INDC(NDS)-0833, 2021).", "Spin–orbit coupling is left out, which can move the gradients at and beside Ta and Ir. In our tests it moved some heavy elements' by next to nothing, and Bi's in Bi₂Se₃ by over half."], "caution": "Some of these results are doubtful; see the notes after them.", "structure": {"cell": {"a": 4.147, "c": 6.904}, "sites": [["Ta", "2a", 0, 0, 0], ["Ru", "2c", 0, 0.5, 0.25], ["Ir", "2d", 0, 0.5, 0.75], ["Ga", "2b", 0, 0, 0.5]], "relaxed_in": "r²SCAN", "starting_structure": "a calculated one from the Alexandria database"}, "values": {"sites": {"Ta": {"Vzz_1e21_V_per_m2": -4.49, "asymmetry": 0.0, "isotope": "181Ta", "quadrupole_coupling_size_MHz": 345, "highest_NQR_line_MHz": 73.8}, "Ru": {"Vzz_1e21_V_per_m2": 3.69, "asymmetry": 0.0, "isotope": "101Ru", "quadrupole_coupling_size_MHz": 41.0, "highest_NQR_line_MHz": 12.3}, "Ir": {"Vzz_1e21_V_per_m2": 11.7, "asymmetry": 0.0, "Vzz_axis": "along c", "isotope": "191Ir", "quadrupole_coupling_size_MHz": 230, "highest_NQR_line_MHz": 115}, "Ga": {"Vzz_1e21_V_per_m2": 1.28, "asymmetry": 0.0, "isotope": "69Ga", "quadrupole_coupling_size_MHz": 5.3, "highest_NQR_line_MHz": 2.65}}}, "ground_state": {"method": "r²SCAN", "program": "dft", "energy_above_hull_meV_per_atom": 48, "magnetic_order": "none"}, "notes_on_the_results": {"notes": ["By Löwdin's projections in the DFT code, Ir's d orbitals hold 7.98 electrons, and dxy + dx²−y² − (dxz + dyz)/2 − dz² is −0.07, with z along the axis of Vzz. These counts move charge from anions to cations, so they compare only between sites with like neighbours, and to about 0.03 electron. A positive imbalance makes Vzz more positive, but uneven p orbitals, which aren't counted, often outweigh it.", "The gradient at Ir is less sure than the known error says.", "At Ta, Ru and Ga, a coarser mesh of k-points may change the gradient by up to a quarter, or by 0.04 × 10²¹ V/m² where it is small."]}, "run_times": {"this_property": ["r²SCAN single point with electric field gradients (4 atoms, 18,000 k-points): 4.1 min on 4 vCPUs (Intel Xeon).", "r²SCAN single point with electric field gradients on a coarser k-mesh as a check (4 atoms, 6,400 k-points): 32 s on 4 vCPUs (Intel Xeon).", "r²SCAN single point (4 atoms, 3,888 k-points): 31 s on 4 vCPUs (AMD EPYC).", "Together these used 21 vCPU-minutes."]}}